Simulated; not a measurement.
{"formula": "LaTaO4", "space_group": "C2/c", "property": "dielectric response", "method": {"name": "r²SCAN perturbation theory, at 0 K", "program": "dft", "known_error": "In our tests against measurements, in r²SCAN, electronic permittivities under 5, in transition metals' compounds, were typically 10% off (4 crystals), and static ones from 20 to 40 were 16% off (20, mostly measured at room temperature)."}, "notes": ["The indices and the reflectance, at normal incidence, hold well below the gap and above the vibrations, and the polarisability is by Clausius and Mossotti's relation. A single permittivity is a mean over directions, and the single index and the reflectance follow from the mean electronic permittivity. The principal indices are listed lowest first, and the birefringence is their spread.", "Tensors have x along a and y in the plane of a and b, and a Born tensor is that of the atom at its site's listed position, with a row for each direction of the field. An element's sites are numbered in the structure's order.", "The listed frequencies are harmonic, at Γ and transverse, with each degenerate set given once. Stability away from Γ wasn't calculated.", "The values leave out spin–orbit coupling.", "The remaining notes are on the crystal's structure and ground state.", "In a wide-gap oxide of Ti, V, Nb, Ta, Mo or W, the gap in r²SCAN is typically 0 to 15% below the measured edge of absorption, by our tests."], "values": {"static_permittivity": 22.2, "electronic_permittivity": 4.31, "ionic_permittivity": 17.9, "refractive_index": 2.08, "principal_refractive_indices": [2.04, 2.044, 2.142], "birefringence": 0.102, "reflectance_below_the_gap": 0.122, "electronic_polarisability_Å3_per_formula_unit": 10.4, "static_permittivity_tensor": [[31.5, 0, -10.4], [0, 14.2, 0], [-10.4, 0, 20.9]], "electronic_permittivity_tensor": [[4.48, 0, -0.18], [0, 4.16, 0], [-0.18, 0, 4.28]], "born_charges_e": [{"site": "La", "mean": 4.47, "tensor": [[4.79, 0, 0.2], [0, 4.19, 0], [0.54, 0, 4.43]]}, {"site": "Ta", "mean": 5.5, "tensor": [[5.79, 0, -0.9], [0, 5.28, 0], [-1.29, 0, 5.43]]}, {"site": "O1", "mean": -2.5, "tensor": [[-3.38, 1.03, 0.38], [0.95, -2.64, -0.67], [0.41, -0.63, -1.48]]}, {"site": "O2", "mean": -2.49, "tensor": [[-1.91, 0.15, -0.03], [0.1, -2.1, -0.51], [-0.03, -0.58, -3.45]]}], "infrared_active_frequencies_cm-1": [128, 135, 156, 164, 199, 247, 259, 316, 363, 410, 512, 542, 617, 634, 790], "permittivity_that_each_adds": [8.84, 0.77, 0.84, 1.81, 0.22, 1.41, 0.2, 0.75, 0.48, 0.52, 0.02, 0.97, 0.38, 0.65, 0.04], "other_optical_frequencies_cm-1": [99, 101, 125, 168, 178, 181, 217, 284, 311, 326, 335, 396, 413, 447, 620, 637, 657, 803], "highest_polar_longitudinal_frequency_cm-1": 820}, "measured": ["Measured on LaTaO4 (monoclinic P21/c): electronic permittivity 4.63 (ceramic, 300 K, infrared reflectivity fit).", "Measured on LaTaO4 (P21/c): highest zone-centre phonon 832 cm⁻¹ (polycrystal, 97.5% dense, infrared reflectivity fit).", "Measured on LaTaO4 (monoclinic P21/c): static permittivity 21.2 (ceramic, 300 K, infrared reflectivity fit)."], "structure": {"cell": {"a": 7.251, "b": 11.479, "c": 5.153, "beta": 129.34}, "sites": [["La", "4e", 0, 0.1328, 0.25], ["Ta", "4e", 0, 0.5969, 0.25], ["O", "8f", 0.1483, 0.2967, 0.6623], ["O", "8f", 0.2299, 0.4683, 0.196]], "relaxed_in": "r²SCAN", "starting_structure": "a calculated one from the Alexandria database"}, "ground_state": {"method": "r²SCAN", "program": "dft", "energy_above_hull_meV_per_atom": 0, "magnetic_order": "none"}, "notes_on_the_results": {"notes": ["Of the 17.9 that the ions add to the mean permittivity, 8.84 comes from the vibration at 128 cm⁻¹ (kinetic energy 84% O and 11% Ta) and 1.81 from that at 164 cm⁻¹ (57% O and 34% La). The polar vibrations' mean frequency, weighted by what each adds and taken over inverse squares, is 156 cm⁻¹.", "The lowest optical vibration's kinetic energy is 52% Ta and 43% La, and the highest one's 98% O.", "The structure's symmetry forbids piezoelectricity."]}, "run_times": {"this_property": ["r²SCAN DFPT Γ-point phonons, permittivity and Born charges with their ground state (12 atoms, 60 k-points, further k-points of its own for the field's response): 18 s on 16 vCPUs (AMD EPYC)."]}}